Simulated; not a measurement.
{"formula": "CuInTeS", "space_group": "Cc", "property": "Seebeck coefficient against doping and temperature", "of": {"carriers": "electrons"}, "method": {"name": "Boltzmann equation at a constant relaxation time, on r²SCAN's bands with spin–orbit coupling and without rVV10", "program": "The DFT code and BoltzTraP2 26.3.1", "known_error": "In our tests on 18 doped crystals with gaps under 1 eV in r²SCAN, it missed 76 measured coefficients by 24 μV/K in the median, and nine in ten by under 100."}, "notes": ["BoltzTraP2 interpolated the bands from 429 k-points that symmetry leaves distinct, and misses further points near the edges by about 2 meV.", "The undoped values hang on the gap, and the coefficient above all on the assumption that electrons and holes have the same relaxation time. At 300 K they hold only for a perfect crystal, since a real one's defects can outnumber so few carriers.", "Each mass is that of one parabolic band with as many electrons and the same conductivity or Seebeck coefficient. Those are of the electrons alone, and count the undoped crystal's own among them.", "The values without an axis are for grains of all orientations side by side. In so low a symmetry the axes are the conductivity's principal ones, which are found anew at each doping and temperature.", "While one sign of carrier conducts, the coefficient depends on how the relaxation time changes with energy, and not on its length. The second set of values has scattering in proportion to the density of states, which in doped crystals missed measurements by more, nearly always falling short, and sometimes had the wrong sign.", "Doping only moves the Fermi level in the static crystal's bands, which is crude at 10²¹ per cm³. Phonon drag and polarons are left out, and whether the crystal can be so doped or so heated isn't calculated.", "The remaining notes are on the crystal's structure and ground state.", "r²SCAN+rVV10 puts Cu's and Ag's filled d levels too high, so such a compound's gap is typically 0.6 to 1.1 eV too narrow, and can close."], "caution": "Some of these results are doubtful; see the notes after them.", "structure": {"cell": {"a": 8.259, "b": 8.261, "c": 7.165, "beta": 125.06}, "sites": [["Cu", "4a", 0, 0.0969, 0], ["In", "4a", 0.0433, 0.3608, 0.5004], ["Te", "4a", 0.379, 0.1437, 0.2488], ["S", "4a", 0.4136, 0.3882, 0.7514]], "relaxed_in": "r²SCAN+rVV10", "starting_structure": "a calculated one from the Open Quantum Materials Database"}, "values": {"net_doping_per_cm3": [1e+18, 1e+19, 1e+20, 1e+21], "seebeck_coefficient_microvolt_per_K": {"300 K": [-194, -65, -33, null], "600 K": [-277, -126, -68, null], "900 K": [-204, -179, -106, null]}, "seebeck_coefficient_with_scattering_by_density_of_states_microvolt_per_K": {"300 K": [-144, -24, 26, null], "600 K": [-218, -59, 28, null], "900 K": [-198, -96, 19, null]}, "seebeck_coefficient_by_axis_microvolt_per_K": {"best conducting": {"300 K": [-189, -64, -34, null], "600 K": [-274, -125, -68, null], "900 K": [-204, -178, -108, null]}, "second": {"300 K": [-197, -66, -37, null], "600 K": [-280, -127, -73, null], "900 K": [-209, -182, -112, null]}, "third": {"300 K": [-197, -65, -29, null], "600 K": [-278, -125, -59, null], "900 K": [-199, -175, -95, null]}}, "conductivity_over_relaxation_time_1e18_per_ohm_m_s": {"300 K": [0.26, 2.1, 11, null], "600 K": [0.24, 1.9, 11, null], "900 K": [0.51, 1.7, 9.9, null]}, "conductivity_over_relaxation_time_by_axis_1e18_per_ohm_m_s": {"best conducting": {"300 K": [0.31, 2.4, 13, null], "600 K": [0.27, 2.2, 12, null], "900 K": [0.58, 2.0, 11, null]}, "second": {"300 K": [0.25, 2.1, 11, null], "600 K": [0.23, 1.9, 11, null], "900 K": [0.51, 1.7, 10, null]}, "third": {"300 K": [0.22, 1.8, 9.1, null], "600 K": [0.2, 1.6, 8.6, null], "900 K": [0.43, 1.5, 7.9, null]}}, "undoped_seebeck_coefficient_microvolt_per_K": {"300 K": -560, "600 K": -274, "900 K": -180}, "undoped_seebeck_coefficient_with_scattering_by_density_of_states_microvolt_per_K": {"300 K": -719, "600 K": -342, "900 K": -217}, "undoped_seebeck_coefficient_by_axis_microvolt_per_K": {"best conducting": {"300 K": -558, "600 K": -272, "900 K": -180}, "second": {"300 K": -551, "600 K": -277, "900 K": -185}, "third": {"300 K": -572, "600 K": -275, "900 K": -173}}, "undoped_conductivity_over_relaxation_time_1e18_per_ohm_m_s": {"300 K": 0.00032, "600 K": 0.059, "900 K": 0.42}, "undoped_conductivity_over_relaxation_time_by_axis_1e18_per_ohm_m_s": {"best conducting": {"300 K": 0.00038, "600 K": 0.069, "900 K": 0.49}, "second": {"300 K": 0.00031, "600 K": 0.058, "900 K": 0.42}, "third": {"300 K": 0.00026, "600 K": 0.05, "900 K": 0.36}}, "undoped_carriers_of_each_sign_per_cm3": {"300 K": 1100000000000000.0, "600 K": 2.3e+17, "900 K": 2e+18}, "fermi_level_above_the_conduction_band_bottom_eV": {"300 K": [0.02, 0.15, 0.46, null], "600 K": [-0.04, 0.13, 0.44, null], "900 K": [-0.05, 0.09, 0.4, null]}, "conductivity_mass_in_electron_masses": {"300 K": [0.11, 0.13, 0.26, null], "600 K": [0.13, 0.15, 0.26, null], "900 K": [0.15, 0.17, 0.28, null]}, "seebeck_mass_in_electron_masses": {"300 K": [0.091, 0.1, 0.24, null], "600 K": [0.099, 0.11, 0.25, null], "900 K": [0.12, 0.13, 0.28, null]}, "highest_power_factor_over_relaxation_time_1e10_W_per_m_K2_s": {"300 K": 1.6, "600 K": 6.4, "900 K": 16}, "doping_at_that_power_factor_per_cm3": {"300 K": 1e+20, "600 K": 2e+20, "900 K": 2e+20}, "seebeck_coefficient_at_that_power_factor_microvolt_per_K": {"300 K": -34, "600 K": -67, "900 K": -101}, "with_a_coefficient_of_at_least_100_microvolt_per_K": {"highest_power_factor_over_relaxation_time_1e10_W_per_m_K2_s": {"300 K": 1.1, "600 K": 3.0}, "doping_at_that_power_factor_per_cm3": {"300 K": 2e+18, "600 K": 1e+19}, "seebeck_coefficient_at_that_power_factor_microvolt_per_K": {"300 K": -137, "600 K": -126}}, "gap_of_these_bands_eV": 0.43}, "ground_state": {"method": "r²SCAN+rVV10", "program": "dft", "energy_above_hull_meV_per_atom": 23, "magnetic_order": "none"}, "notes_on_the_results": {"notes": ["The undoped crystal's own electrons and holes change the coefficient by 10 μV/K or more up to 10¹⁸ per cm³ at 600 K and up to 10¹⁸ at 900 K, and the second set's often at heavier doping and lower temperature too. Those values hang on the gap, and on giving electrons and holes the same relaxation time. r²SCAN usually makes a gap too narrow. HSE06 gives these bands a gap of 1.00 eV.", "The bands have a gap of 0.43 eV, against a gap of 0.49 eV without spin–orbit coupling.", "Within 0.3 eV of their bottom, the conduction bands have minima at Γ (one valley).", "A null Seebeck coefficient at one doping is where the Fermi level would lie over 0.5 eV beyond the gap, which wasn't calculated.", "The highest power factor is sought among the dopings of 10¹⁷ to 10²¹ per cm³ that give the coefficient the carriers' own sign, and leave the Fermi level within 0.5 eV of the gap. At 300, 600 and 900 K it is still rising at one of those limits. At 300 and 600 K its coefficient is under 100 μV/K in size, so the carriers' own conduction of heat would leave a poor thermoelectric."]}, "run_times": {"this_property": ["r²SCAN single point, 2 runs (8 atoms): 14 s (60 k-points) and 25 s (200 k-points) on 4 vCPUs (AMD EPYC).", "r²SCAN single point with band energies (8 atoms, 128 k-points, bands at 172 k-points): 15 s on 16 vCPUs (Intel Xeon).", "r²SCAN single point with band energies (8 atoms, 128 k-points, bands at 5 k-points): 21 s on 4 vCPUs (AMD EPYC).", "r²SCAN+SOC single point with band energies, 4 runs (8 atoms, 100 k-points): from 31 s (bands at 63 k-points) to 65 s (bands at 176 k-points) on 16 vCPUs (AMD EPYC), summing to 3.1 min.", "BoltzTraP2, band interpolation and Boltzmann transport (8 atoms, 12 bands, 429 irreducible k-points): 30 s on 4 vCPUs (AMD EPYC).", "BoltzTraP2, band interpolation and search for valleys (8 atoms, 12 bands, 429 irreducible k-points): 24 s on 4 vCPUs (AMD EPYC).", "Together these used 61 vCPU-minutes."]}}